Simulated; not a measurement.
{"formula": "Ca5Zn2", "space_group": "C2/c", "property": "relaxed structure and formation energy", "method": {"name": "r²SCAN", "program": "dft", "known_error": "On alloys and other crystals with few anions or none in our tests, it missed measured formation enthalpies by 0.05 eV per atom and volumes by 1.5% on average. Its competing phases and elements may have used any of our builds. Put on one zero, their energies agreed within 0.13 meV per atom in nine of ten, but about one magnetic run in fifty ended in another state."}, "notes": ["A learned potential took the relaxation's first steps, and DFT finished it. No distortion of lower symmetry was looked for, except any that an order of spins or orbitals brings, so the crystal may be unstable against one.", "The hull is built from a list of measured and predicted phases of these elements, in the same method. Most of those were relaxed by a learned potential and then loosely by DFT, which in a few left the potential's cell as it was.", "The states at the Fermi level are averaged over about 0.1 eV.", "A label such as Ca1 counts that element's sites, in the structure's order.", "The formation energy is relative to fcc Ca and hcp Zn.", "Our list of phases has no other structure of this formula, so none was compared."], "caution": "Some of these results are doubtful; see the notes after them.", "values": {"formation_energy_eV_per_atom": -0.137, "energy_above_hull_meV_per_atom": 10, "cohesive_energy_eV_per_atom": 2.05, "band_gap_eV": 0.0, "states_at_fermi_level_per_eV_per_atom": 0.94, "unenhanced_sommerfeld_coefficient_mJ_per_K2_per_mol_of_atoms": 2.22, "density_g_per_cm3": 2.36, "volume_Å3_per_atom": 33.31, "magnetic_order": "ferromagnetic", "kind_of_order_is_decided_in_this_method": false, "net_moment_μB_per_formula_unit": 0.11, "dimensions_of_bonding": 3, "is_polar": false, "nearest_neighbours_Å": {"Ca–Zn": 3.05}, "neighbours": {"Ca1": "4 Zn (2 at 3.12 and 2 at 3.16 Å) and 6 Ca (2 at 3.76, 2 at 3.79 and 2 at 3.83 Å)", "Ca2": "3 Zn (1 at 3.05, 1 at 3.07 and 1 at 3.71 Å, the nearest two 136° apart) and 6 Ca at 3.79 to 3.99 Å", "Ca3": "3 Zn (1 at 3.10, 1 at 3.15 and 1 at 3.32 Å) and 10 Ca at 3.76 to 4.12 Å", "Zn": "8 Ca at 3.05 to 3.71 Å"}, "lowest_mixture_of_other_formulas": [{"formula": "Ca2Zn", "space_group": "I4/mmm", "share_of_atoms": 0.857, "formation_energy_eV_per_atom": -0.171, "structure_is_by_analogy": true}, {"formula": "Ca", "share_of_atoms": 0.143}], "energy_above_that_mixture_meV_per_atom": 10}, "structure": {"cell": {"a": 17.317, "b": 6.936, "c": 7.834, "beta": 97.58}, "sites": [["Ca", "4e", 0, 0.0803, 0.25], ["Ca", "8f", 0.0908, 0.3894, 0.9232], ["Ca", "8f", 0.2188, 0.0845, 0.3115], ["Zn", "8f", 0.1103, 0.2037, 0.5786]], "relaxed_in": "r²SCAN", "before_relaxation": {"source": "a calculated one from the Alexandria database", "space_group": "C2/c", "cell": {"a": 17.261, "b": 6.932, "c": 7.873, "beta": 97.57}, "sites": [["Ca", "4e", 0, 0.0846, 0.25], ["Ca", "8f", 0.0912, 0.3877, 0.9238], ["Ca", "8f", 0.2195, 0.0868, 0.31], ["Zn", "8f", 0.1098, 0.201, 0.5793]]}}, "notes_on_the_results": {"notes": ["The relaxed crystal is itself among the listed phases, one from Alexandria.", "The magnetic order is undecided, since a rougher run with opposed spins, which are slight within the atomic spheres, ended near or below parallel spins and wasn't followed up. DFT often gives a metal weak moments that the real one lacks, so this one's may not be real."]}, "run_times": {"relaxation_and_ground_state": ["The learned potential PET-MAD, first guess at the structure, which DFT may not use (14 atoms): 19 s on 4 vCPUs (AMD EPYC).", "r²SCAN single point, 2 runs (14 atoms): 16 s (72 k-points, light settings) and 64 s (30 k-points, spin-polarised) on 4 vCPUs (AMD EPYC).", "r²SCAN single point, 11 runs (14 atoms, spin-polarised): from 14 s (72 k-points, light settings) to 1.8 min (192 k-points) on 16 vCPUs (AMD EPYC), summing to 6.7 min.", "r²SCAN relaxation (14 atoms, 100 k-points, spin-polarised, 4 steps): 66 s on 16 vCPUs (AMD EPYC).", "r²SCAN single point with band energies (14 atoms, 192 k-points, bands at 157 k-points, spin-polarised): 2.2 min on 16 vCPUs (AMD EPYC).", "Together these used 2.8 vCPU-hours."]}}